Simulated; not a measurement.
{"formula": "Ba3(BO3)P", "space_group": "P6_3/mmc", "property": "Raman spectrum", "method": {"name": "harmonic modes at Γ, from force constants, Born charges and Raman tensors by perturbation theory in r²SCAN, with Placzek's formula for a powder's areas at 532 nm and 300 K, off resonance", "program": "The DFT code, with our own scripts for the modes, their symmetries and their areas", "known_error": "In our tests on 40 insulators, half of 110 measured Raman lines were met within 1.4%, and nine in ten within 7%; the line of largest area was the one that is measured strongest in 8 of 10 crystals (whose spectra we took from memory), and no efficiency was set against a measured one."}, "notes": ["Strongest means of largest area. Widths aren't calculated, and a narrow line may stand taller.", "Only a few kinds of bond are examined in naming a mode's motion, so it may also stretch others.", "The remaining notes are on the crystal's structure and ground state.", "The gap in r²SCAN is typically 20 to 30% too narrow, by our tests."], "caution": "Some of these results are doubtful; see the notes after them.", "values": {"lines_allowed_by_symmetry": 9, "strongest_line_cm-1": 128, "strongest_line_percent_of_area": 72, "strongest_line_efficiency_1e-9_per_cm_per_sr": 230, "total_efficiency_1e-9_per_cm_per_sr": 320, "lines": [{"frequency_cm-1": 47, "symmetry": "E2g", "area_percent_of_strongest": null, "kinetic_energy_and_motion": "Ba 86%"}, {"frequency_cm-1": 81, "symmetry": "E1g", "area_percent_of_strongest": "<1", "kinetic_energy_and_motion": "Ba 100%"}, {"frequency_cm-1": 108, "symmetry": "E2g", "area_percent_of_strongest": 22, "kinetic_energy_and_motion": "Ba 94%"}, {"frequency_cm-1": 128, "symmetry": "A1g", "area_percent_of_strongest": 100, "kinetic_energy_and_motion": "Ba 100%"}, {"frequency_cm-1": 177, "symmetry": "E1g", "area_percent_of_strongest": "<1", "kinetic_energy_and_motion": "O 100%; turns BO₃ groups"}, {"frequency_cm-1": 203, "symmetry": "E2g", "area_percent_of_strongest": 2, "kinetic_energy_and_motion": "O 68%, Ba 19%; shifts BO₃ groups"}, {"frequency_cm-1": 575, "symmetry": "E2g", "area_percent_of_strongest": "<1", "kinetic_energy_and_motion": "O 92%; bends BO₃ groups"}, {"frequency_cm-1": 907, "symmetry": "A1g", "area_percent_of_strongest": 14, "kinetic_energy_and_motion": "O 100%; stretches B–O symmetrically"}, {"frequency_cm-1": 1202, "symmetry": "E2g", "area_percent_of_strongest": "<1", "kinetic_energy_and_motion": "B 76%, O 24%; stretches B–O antisymmetrically"}], "optical_modes_by_where_symmetry_allows_them": {"Raman": "2A1g + 2E1g + 5E2g", "infrared": "4A2u + 5E1u", "neither Raman nor infrared": "A2g + 4B1g + B1u + 3B2u + 3E2u"}, "mean_electronic_permittivity": 4.69}, "structure": {"cell": {"a": 5.515, "c": 13.615}, "sites": [["Ba", "2b", 0, 0, 0.25], ["Ba", "4f", "1/3", "2/3", 0.5989], ["B", "2c", "1/3", "2/3", 0.25], ["P", "2a", 0, 0, 0], ["O", "6h", 0.4785, 0.957, 0.25]], "relaxed_in": "r²SCAN", "starting_structure": "a measured one from the Crystallography Open Database"}, "ground_state": {"method": "r²SCAN", "program": "dft", "energy_above_hull_meV_per_atom": 0, "magnetic_order": "none"}, "notes_on_the_results": {"notes": ["Its lines under 50 cm⁻¹ aren't counted among the strongest, in the shares or in the efficiencies. They lie close to the laser's own line, and their areas go nearly as the inverse square of an unsure frequency. As calculated, and in percent of the strongest line above 50 cm⁻¹, the area is 76 at 47 cm⁻¹.", "In the vibration at 128 cm⁻¹, with the largest move of an atom taken as 0.1 Å, the first-order changes of length include 0.00 to +0.07 Å for Ba–O (2.73 to 2.76 Å long, and changing most at 2.73) and −0.04 to 0.00 Å for Ba–P (3.40 to 3.46 Å long, and changing most at 3.46).", "For the three strongest lines above 50 cm⁻¹, the sites with at least 15% of the kinetic energy are: Ba2 (100%) in the A1g line at 128 cm⁻¹; Ba2 (51%) and Ba1 (44%) in the E2g line at 108 cm⁻¹; O (100%) in the A1g line at 907 cm⁻¹. An element's sites are numbered in the structure's order.", "With a least direct gap of only 2.02 eV in r²SCAN, the Raman strengths are rough, and in our test a gap of 1.2 eV gave ZnO the wrong strongest line. They grow fast as a gap narrows, so any error in the gap shows in them, and a laser of 2.33 eV that is near the real gap, or above it, gives other strengths, by resonance.", "A separate calculation of its harmonic spectrum, by frozen waves, found no imaginary mode at its own wavevectors."]}, "run_times": {"this_property": ["r²SCAN DFPT Γ-point phonons, permittivity and Born charges with their ground state (16 atoms, 50 k-points, further k-points of its own for the field's response): 51 s on 16 vCPUs (AMD EPYC).", "r²SCAN DFPT Raman tensors and χ⁽²⁾ with their ground state (16 atoms, 32 k-points, 256-point k-mesh for the density and further k-points of its own for the field's response): 2.5 min on 16 vCPUs (AMD EPYC).", "Together these used 53 vCPU-minutes."]}}